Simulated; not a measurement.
{"formula": "Na2SrHgF8", "space_group": "P2/m", "property": "relaxed structure and formation energy", "method": {"name": "r²SCAN", "program": "dft", "known_error": "On oxides and halides in our tests, it missed measured formation enthalpies by 0.07 eV per atom and volumes by 1% on average. Its competing phases and elements may have used any of our builds. Put on one zero, their energies agreed within 0.13 meV per atom in nine of ten, but about one magnetic run in fifty ended in another state."}, "notes": ["A learned potential took the relaxation's first steps, and DFT finished it. No distortion of lower symmetry was looked for, except any that an order of spins or orbitals brings, so the crystal may be unstable against one.", "The values with spin–orbit coupling rest on a further run, with no atom moved and the spins started along c. All the others leave it out.", "The hull is built from a list of measured and predicted phases of these elements, in the same method. Most of those were relaxed by a learned potential and then loosely by DFT, which in a few left the potential's cell as it was.", "A label such as F1 counts that element's sites, in the structure's order.", "The formation energy is relative to bcc Na, fcc Sr (ferromagnetic in r²SCAN, unlike the real metal; the moments lower that metal by about 8 meV per Sr atom), solid Hg and F₂ molecules.", "Our list of phases has no other structure of this formula, so none was compared.", "Its gap is called direct or indirect in the zone of the magnetic cell, which is twice as large as the crystal's primitive cell and folds its bands.", "r²SCAN can choose the wrong magnetic order, or give one to a crystal that really has none."], "caution": "Some of these results are doubtful; see the notes after them.", "values": {"formation_energy_eV_per_atom": -2.459, "energy_above_hull_meV_per_atom": 51, "cohesive_energy_eV_per_atom": 3.41, "band_gap_eV": 0.09, "gap_is_direct": false, "least_direct_gap_eV": 0.17, "density_g_per_cm3": 4.76, "volume_Å3_per_atom": 14.13, "magnetic_order": "antiferromagnetic", "kind_of_order_is_decided_in_this_method": false, "net_moment_μB_per_formula_unit": 0.0, "formation_energy_with_spin_orbit_eV_per_atom": -2.467, "band_gap_with_spin_orbit_eV": 0.09, "dimensions_of_bonding": 3, "is_polar": false, "nearest_neighbours_Å": {"Hg–F": 2.09, "Na–F": 2.33, "Sr–F": 2.42}, "neighbours": {"Na": "8 F at 2.33 to 2.57 Å [NaF₈ cube]", "Sr": "8 F (2 at 2.42, 2 at 2.50 and 4 at 2.53 Å) [SrF₈ cube]", "Hg": "8 F (2 at 2.09, 4 at 2.14 and 2 at 2.72 Å)", "F1": "2 Na at 2.33 Å and 2 Sr at 2.42 and 2.50 Å", "F2": "2 Hg at 2.09 and 2.72 Å and 2 Na at 2.42 Å", "F3": "1 Hg at 2.14 Å, 2 Na at 2.44 and 2.57 Å and 1 Sr at 2.53 Å"}, "shortest_distances_of_other_pairs_Å": {"Na–Sr": 3.77, "Na–Na": 3.78, "Na–Hg": 3.79, "Sr–Hg": 3.82}, "lowest_mixture_of_other_formulas": [{"formula": "NaHgF4", "space_group": "I4/mcm", "share_of_atoms": 0.5, "formation_energy_eV_per_atom": -1.907, "structure_is_by_analogy": true}, {"formula": "SrF2", "space_group": "Fm-3m", "share_of_atoms": 0.25, "formation_energy_eV_per_atom": -4.24, "structure_is_from": "the Materials Project"}, {"formula": "NaF", "space_group": "Fm-3m", "share_of_atoms": 0.167, "formation_energy_eV_per_atom": -2.951, "structure_is_from": "the Materials Project"}, {"formula": "F2", "space_group": "C2/c", "share_of_atoms": 0.083, "formation_energy_eV_per_atom": -0.048, "structure_is_from": "the Materials Project"}], "energy_above_that_mixture_meV_per_atom": 51}, "structure": {"cell": {"a": 4.063, "b": 7.641, "c": 5.486, "beta": 95.26}, "sites": [["Na", "2i", 0, 0.2476, 0], ["Sr", "1g", 0.5, 0, 0.5], ["Hg", "1h", 0.5, 0.5, 0.5], ["F", "2m", 0.0189, 0, 0.7543], ["F", "2n", 0.0637, 0.5, 0.2667], ["F", "4o", 0.4479, 0.2819, 0.7367]], "relaxed_in": "r²SCAN", "before_relaxation": {"source": "a calculated one from the Alexandria database", "space_group": "P2/m", "cell": {"a": 4.172, "b": 7.821, "c": 5.506, "beta": 94.61}, "sites": [["Na", "2i", 0, 0.2544, 0], ["Sr", "1g", 0.5, 0, 0.5], ["Hg", "1h", 0.5, 0.5, 0.5], ["F", "2m", 0.0104, 0, 0.7541], ["F", "2n", 0.0682, 0.5, 0.2645], ["F", "4o", 0.45, 0.2751, 0.7406]]}}, "notes_on_the_results": {"notes": ["Through its 8 F, Na shares edges with 4 Na, 4 Sr and 4 Hg. Through its 8 F, Sr shares edges with 8 Na, 2 Sr and 2 Hg. Through its 8 F, Hg shares edges with 8 Na, 2 Sr and 2 Hg.", "The magnetic order is undecided, since the lowest states are too close to rank with confidence.", "Spin–orbit coupling changes the gap by at most a third, and on average narrows the direct gaps by under a third of the least one, so the bands are taken not to be inverted by it.", "In r²SCAN, a gap as narrow as this crystal's is often half the real one, or less."]}, "run_times": {"relaxation_and_ground_state": ["The learned potential PET-MAD, first guess at the structure, which DFT may not use (12 atoms): 9 s on 4 vCPUs (Intel Xeon).", "r²SCAN single point, 9 runs (12 atoms): from 11 s (108 k-points, light settings) to 35 s (120 k-points, spin-polarised, light settings) on 4 vCPUs (Intel Xeon), summing to 3.7 min.", "r²SCAN single point, 10 runs (spin-polarised): from 9 s (24 atoms, 60 k-points, light settings) to 76 s (24 atoms, 288 k-points) on 16 vCPUs (Intel Xeon), summing to 3.4 min.", "r²SCAN relaxation (12 atoms, 216 k-points, spin-polarised, 7 steps): 37 s on 16 vCPUs (Intel Xeon).", "r²SCAN single point with band energies, 3 runs (24 atoms, spin-polarised): from 32 s (84 k-points, bands at 14 k-points) to 1.9 min (288 k-points, bands at 32 k-points) on 16 vCPUs (Intel Xeon), summing to 3.9 min.", "r²SCAN+SOC single point with band energies, 2 runs (24 atoms, 84 k-points): 2.0 min (bands at 14 k-points) and 3.1 min (with a search for the band edges over many further k-points) on 16 vCPUs (Intel Xeon).", "Together these used 3.7 vCPU-hours."]}}